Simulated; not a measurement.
{"formula": "GeS", "space_group": "Pnma", "property": "an insulator's quasiparticle gap, as photoemission measures it", "method": {"name": "G₀W₀, starting from the crystal as relaxed in r²SCAN+rVV10", "program": "dft", "settings": {"start": "PBE"}, "as_run": ["G₀W₀ from PBE, by the DFT code, on the structure that r²SCAN+rVV10 relaxed in the DFT code, with the screening's full dependence on frequency and without spin–orbit coupling or phonons."], "by_quantity": ["band gap, least direct gap: G₀W₀ from PBE"], "in_general": "One step of many-body perturbation theory corrects a starting functional's band edges for screened exchange and correlation. Excitons, phonons and spin–orbit coupling, which usually lower absorption edges, are left out. Started from r²SCAN it averaged 0.1 eV above 24 simple solids' measured gaps, and started from HSE06 0.3, scattering by 0.2. From r²SCAN, shallow filled d levels left gaps too narrow, by 1.4 eV in CuCl and 0.5 in ZnO, probably partly because our basis is incomplete. The DFT code calculates the quasiparticle levels. Our own scripts extrapolate them in plane waves and k-points, interpolate the corrections onto the crystal's denser bands, and for heavy atoms may estimate spin–orbit coupling from its effect in r²SCAN.", "caveats": ["One step of GW depends on its start. From PBE it usually leaves gaps too narrow, most with shallow filled d levels, or where it more than doubles PBE's gap."]}, "notes": ["G₀W₀ from PBE, by the DFT code, on the structure that r²SCAN+rVV10 relaxed in the DFT code, with the screening's full dependence on frequency and without spin–orbit coupling or phonons."], "structure": {"cell": {"a": 10.574, "b": 3.604, "c": 4.424}, "sites": [["Ge", "4c", 0.1244, 0.25, 0.1302], ["S", "4c", 0.3476, 0.25, 0.9902]], "relaxed_in": "r²SCAN+rVV10", "starting_structure": "a measured one from the Crystallography Open Database"}, "values": {"band_gap_by_G₀W₀_from_PBE_in_eV": 1.68, "least_direct_gap_by_G₀W₀_from_PBE_in_eV": 1.68, "excess_of_the_least_direct_gap_over_the_band_gap_by_G₀W₀_from_PBE_in_eV": 0}, "notes_on_the_results": {"notes": ["Band gap by G₀W₀: 1.68 eV, direct, at Γ. Other k-points, in another valley or along a flat band, lie so near an edge in energy that whether the gap is direct is too close to tell. Taken at face value, the conduction band is about as high at a point near k = (0, 0.33, 0) as at Γ. Here k is in the reciprocal axes of the conventional cell.", "In PBE, G₀W₀'s two edge states lie 1.12 eV apart. With bare exact exchange in place of PBE's exchange and correlation they would lie 6.2 eV apart, so screening takes back 4.5 eV. The quasiparticles' weights Z are 0.75 at the top and 0.78 at the bottom.", "Convergence: 96 k-points, with the screening and the empty bands cut off at 100 eV, give an unconverged 1.52 eV. Extrapolating the mesh, from 64 and 96 points, changes that by −0.02 eV. Extrapolating the basis, by runs with harder PAW files and cutoffs of up to 260 eV on a coarser mesh, and by a remainder that is fitted to higher cutoffs in small cells, changes it by +0.18 eV. The numerical error is about ±0.06 eV, mostly from the basis.", "Spin–orbit coupling changes r²SCAN's gap by under 0.02 eV."], "on_the_method": {"caveats": ["The numerical error is about ±0.06 eV, mostly from the basis."], "uncertainty_of_the_calculation": {"band gap": "0.06 eV"}}}, "run_times": {"this_calculation": ["G₀W₀@PBE quasiparticle energies with their ground state, 2 runs (8 atoms, 423 bands, 100 eV screening cutoff): 3.4 min (64 k-points) and 6.1 min (96 k-points) on 16 vCPUs (AMD EPYC).", "G₀W₀@PBE quasiparticle energies with their ground state, 4 runs (8 atoms, 6 k-points): from 24 s (423 bands, 100 eV screening cutoff) to 6.5 min (1,645 bands, 260 eV screening cutoff) on 4 vCPUs (AMD EPYC), summing to 9.9 min.", "r²SCAN+rVV10 single point with band energies (8 atoms, 60 k-points, bands at 39 k-points): 6 s on 4 vCPUs (Intel Xeon).", "r²SCAN single point, 2 runs (8 atoms): 4 s (60 k-points) and 7 s (240 k-points) on 4 vCPUs (Intel Xeon).", "r²SCAN single point with band energies, 2 runs (8 atoms, 60 k-points): 5 s (bands at 14 k-points) and 9 s (bands at 100 k-points) on 4 vCPUs (Intel Xeon).", "r²SCAN+SOC single point with band energies (8 atoms, 60 k-points, with a search for the band edges over many further k-points): 53 s on 16 vCPUs (AMD EPYC).", "Together these used 3.5 vCPU-hours."]}}